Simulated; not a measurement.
{"formula": "Cu2NiSn", "space_group": "Fm-3m", "property": "the formation energy and the cohesive energy", "method": {"name": "the RPA on formation and cohesion, starting from the crystal as relaxed in r²SCAN", "program": "VASP 6.6.1", "as_run": ["VASP calculated the energy by the RPA, with exact exchange, on r²SCAN's orbitals, for the structure that r²SCAN relaxed, and moved no atom."], "by_quantity": ["formation energy: RPA; from white Sn", "cohesive energy: RPA"], "in_general": "Exact exchange plus correlation in the random-phase approximation (RPA), on r²SCAN's orbitals, for the relaxed crystal, its elements and most free atoms, without vibrations. It takes metals and magnets. In our tests it missed 41 measured formation enthalpies by 0.05 eV per atom on average, and r²SCAN by 0.07. Twelve light insulators' cohesive energies were 0.1 to 0.4 eV per atom below the measurements in Goldzak et al. (2022). VASP gives the exchange and correlation energies. In a second check, our DFT code repeats them for the crystal and most elements, but no free atom. Our own scripts combine and extrapolate runs with several cutoffs, k-meshes, boxes and frozen cores.", "caveats": ["The error is judged from the changes with the k-mesh and from tests against a second program. The cohesive energy's error also has an allowance for the free atoms, which is largest, and partly a guess, for an open d shell. Both errors leave out the RPA's own error.", "The RPA's orbitals, r²SCAN's and not PBEsol's, were chosen here partly because they matched measured energies and volumes slightly better, in tests that may have included this crystal."]}, "notes": ["VASP calculated the energy by the RPA, with exact exchange, on r²SCAN's orbitals, for the structure that r²SCAN relaxed, and moved no atom.", "The error is judged from the changes with the k-mesh and from tests against a second program. The cohesive energy's error also has an allowance for the free atoms, which is largest, and partly a guess, for an open d shell. Both errors leave out the RPA's own error. Between two forms of one formula the elements cancel, which usually leaves an error of 0.01 to 0.025 eV per atom. The calculations went as far as 125 k-points for Cu₂NiSn."], "values": {"formation_energy_by_the_RPA_in_eV_per_atom": "-0.03 (from white Sn)", "cohesive_energy_by_the_RPA_in_eV_per_atom": 3.54}, "structure": {"cell": {"a": 5.998}, "sites": [["Cu", "8c", 0.25, 0.25, 0.25], ["Ni", "4a", 0, 0, 0], ["Sn", "4b", 0.5, 0.5, 0.5]], "relaxed_in": "r²SCAN", "starting_structure": "a calculated one from the Materials Project"}, "notes_on_the_results": {"notes": ["Formation energy by the RPA: −0.03 ± 0.04 eV per atom, from fcc Cu (space group Fm-3m), ferromagnetic fcc Ni (space group Fm-3m) and white Sn (space group I4_1/amd), whose energies were found beforehand. r²SCAN makes the moments of metallic Ni too large, so the magnetic part of its energy is the RPA's on PBEsol's orbitals, which in VASP changes the metal's energy by only 0.001 eV for each Ni atom. Solid Cu, Ni and Sn are as r²SCAN+rVV10 relaxed them.", "r²SCAN itself gives a formation energy of 0.076 eV per atom, from grey Sn (space group Fd-3m). From the RPA's forms of the elements it would give about 0.04.", "Cohesive energy by the RPA: 3.54 ± 0.17 eV per atom, from free atoms, without zero-point motion. For comparison, it gives 3.26 for fcc Cu, 4.3 ± 0.6 for ferromagnetic fcc Ni and 3.28 for white Sn, in eV per atom.", "r²SCAN itself gives a cohesive energy of 3.85 eV per atom. On the same structure as the RPA, exact exchange alone gives −0.8 eV per atom, so that without correlation the crystal wouldn't be bound. All of these leave out spin–orbit coupling, which lowers a free atom of Sn, whose shell is open. That alone would make a measured cohesive energy lower, by up to about 0.10 eV per atom."], "on_the_method": {"uncertainty_of_the_calculation": {"formation energy": "0.04 eV per atom", "cohesive energy": "0.17 eV per atom"}}}, "run_times": {"this_calculation": ["Choice of k-meshes: 1 s on 4 vCPUs (Intel Xeon).", "VASP, r²SCAN ground state (4 atoms, 18×18×18 k-mesh): 3.5 min on 16 vCPUs (AMD EPYC).", "VASP, RPA@r²SCAN total energy with its ground state (4 atoms, 3×3×3 k-mesh, 540 eV cutoff, all bands, 360 eV response cutoff): 11 min on 32 vCPUs (AMD EPYC).", "VASP, EXX@r²SCAN energy with its ground state, 2 runs (4 atoms, 3×3×3 k-mesh): 31 to 32 s each on 16 vCPUs.", "VASP, RPA@r²SCAN total energy at reduced cutoffs with its ground state, 2 runs (4 atoms, 400 eV cutoff, bands to 220 eV, 150 eV response cutoff): 97 s (3×3×3 k-mesh) and 4.7 min (4×4×4 k-mesh) on 16 vCPUs (Intel Xeon).", "VASP, RPA@r²SCAN total energy at reduced cutoffs with its ground state (4 atoms, 5×5×5 k-mesh, 400 eV cutoff, bands to 220 eV, 150 eV response cutoff): 8.2 min on 32 vCPUs (AMD EPYC).", "Together these used 13 vCPU-hours."]}}